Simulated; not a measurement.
{"material": "amorphous SiO₂/largely crystalline HfO₂ with an oxide layer of 50% Al and 50% La", "family": "dipole layers between amorphous silica and largely crystalline hafnia", "design": {"dopant": "Al", "codopant": "La", "share": 50}, "added_cations_1e14_per_cm2": {"Al": 3.63, "La": 3.63}, "method": "Learned potentials made this structure. NEP89 quenched the two films, and PET-MAD relaxed them, and then, with every mass set to 25 u, melted the middle of the stack at 5000 K, held it at 3200 K for 4.5 ps, cooled it to 1400 K in 9 ps and then to 100 K, and relaxed it. r²SCAN at 500 eV (PAW, Γ point, dipole correction) then relaxed it for up to 12 steps, towards 0.12 eV/Å. Atoms tagged 0 stayed where the potentials put them, and those tagged 2 moved as one body. The undoped stacks' and crystalline oxides' values were calculated beforehand in the DFT code, with the same PAW files. A threshold shift is the vacuum step of a blank, which is the same stack with a layer of HfO₂, less this stack's.", "check_against_measurements": "This method missed its check: for six elements, differences between mean shifts were 0.32 V off, where 0.25 was allowed and predicting no change gives 0.44. That supports a large change's direction, and not its size. The other quantities are unchecked. Measured with Al alone, in other stacks: +40 mV for each 10¹⁴/cm² (Suarez-Segovia et al., IEEE Electron Device Letters), and +0.12 V for 0.56 nm of its oxide (Zheng et al., IEEE Transactions on Electron Devices, 2022).", "limits": "There is no silicon channel, gate metal or fixed charge, and the layer was put at the interface by hand. The potentials have no explicit long-range electrostatics. PET-MAD's energies favour large dipoles more than r²SCAN's do, so it probably exaggerates differences between layers. The slab's free faces can set its gap. The melt's height is fixed by an assumed volume for each oxide, which the added thickness mostly repeats.", "note": "This is one small glass. Its step scatters from glass to glass by 0.6 to 1.2 V, depending on the layer, so only the mean of many is a prediction. A state's shares are as the DFT code divides it among the atoms, and another division would give other shares.", "zero_of_the_shifts": "The blank only adds HfO₂ to HfO₂, which should shift nothing, yet its vacuum step lies 0.26 ± 0.05 V from that of the stack with no layer, for an unknown cause. So the zero of these shifts is unsure by about that much, and those from the blank were mostly more negative than the measured ones.", "threshold_shift_of_all_cells_V": {"mean": -0.405, "standard_error": 0.08, "cells": 128, "mean_from_the_stack_with_no_layer": -0.14}, "r2SCAN": {"vacuum_step_hafnia_less_silica_eV": -0.941, "slab_gap_eV": 4.001, "highest_filled_state_shares": {"Si": 0.0, "O": 0.95, "Hf": 0.03, "La": 0.01, "Al": 0.01}, "lowest_empty_state_shares": {"Si": 0.0, "O": 0.35, "Hf": 0.21, "La": 0.43, "Al": 0.01}, "threshold_shift_V": -0.854, "largest_force_left_eV_per_angstrom": 0.871, "dopants": {"Al": {"effective_coordination_number": 4.25, "oxygen_bond_angstrom": 1.791, "share_of_its_oxygens_on_Si": 0.25, "share_of_its_oxygens_on_Hf": 0.69}, "La": {"effective_coordination_number": 5.52, "oxygen_bond_angstrom": 2.434, "share_of_its_oxygens_on_Si": 0.35, "share_of_its_oxygens_on_Hf": 0.65}}, "Si_O_Si_bridges": 43, "oxygens_on_one_Si": 10, "O_O_bonds": 0}, "structure_from_the_learned_potentials": {"cell_angstrom": [10.5, 10.5, 29.0], "elements": "Si O O Si O O Si O O O O O O O O O O O Si Si O Si O O O O Si Si O O Si O O Si Si O Si O Si Si O O O O Si Si O O O O O O O Si Si O O O Si Si Si O O Si O O O Si O O O Si O O O O Hf O O O O Hf O O O O Hf O O O O O O Hf O Hf O O Hf O O O O Hf Hf Hf Hf Hf O Hf Hf Hf Hf O Hf Hf Hf O Hf O O O O Hf O Hf O O O O O O O O O O Hf O O Hf O Hf O O O O La Al O Al O O O O Al O La O O La O O Al La", "tags": "00100110100011011001000010011011101100100111100001101101110010010111010111121121111211222212122221221222112121112122112211122111221212221122211211111111111111111111", "positions_angstrom": [[9.808, 4.388, 6.099], [6.827, 3.411, 7.893], [7.745, 6.285, 11.469], [0.954, 9.727, 6.547], [6.502, 7.398, 5.551], [4.719, 6.739, 10.161], [2.964, 4.505, 9.297], [2.878, 5.903, 8.455], [8.697, 7.776, 9.846], [0.759, 0.532, 5.561], [5.803, 4.938, 6.103], [9.678, 7.114, 7.555], [3.224, 4.801, 10.891], [4.643, 9.863, 10.668], [9.866, 4.404, 7.714], [3.134, 8.462, 9.126], [8.447, 1.568, 11.874], [4.779, 7.23, 7.388], [6.358, 0.833, 6.535], [8.607, 0.164, 11.113], [8.28, 4.0, 5.705], [10.03, 7.358, 5.992], [0.396, 3.266, 5.607], [7.738, 0.859, 7.433], [6.545, 4.234, 10.187], [0.888, 8.255, 5.866], [6.811, 3.658, 6.297], [9.283, 6.676, 10.93], [2.009, 9.684, 11.217], [4.859, 0.7, 7.251], [10.418, 4.251, 9.255], [10.156, 0.712, 14.816], [5.421, 1.009, 12.488], [3.263, 0.778, 7.685], [5.81, 3.25, 9.15], [8.48, 8.148, 14.451], [3.914, 7.117, 8.731], [10.159, 9.804, 7.569], [5.669, 0.565, 10.943], [6.037, 6.415, 6.746], [4.265, 3.652, 8.712], [10.244, 2.887, 13.169], [5.773, 1.787, 9.89], [1.494, 3.845, 9.174], [4.204, 5.941, 11.536], [0.844, 1.93, 6.412], [7.196, 6.24, 7.905], [6.655, 10.052, 5.554], [10.175, 5.834, 5.425], [2.979, 0.929, 13.661], [10.13, 5.674, 10.004], [2.39, 1.992, 6.975], [9.29, 9.624, 12.088], [3.114, 9.769, 10.098], [7.415, 8.677, 5.948], [8.072, 8.006, 17.842], [9.759, 3.271, 10.421], [3.064, 0.704, 9.28], [9.21, 0.554, 8.081], [8.287, 7.394, 8.323], [4.494, 0.344, 13.668], [6.299, 2.237, 5.69], [8.869, 8.301, 5.304], [10.217, 2.357, 14.729], [10.222, 1.77, 7.611], [8.006, 3.998, 12.393], [7.048, 10.179, 10.942], [6.92, 4.879, 11.595], [7.6, 8.695, 7.59], [9.195, 0.428, 9.661], [2.43, 9.941, 7.215], [9.182, 2.981, 11.926], [5.97, 7.053, 14.404], [2.117, 0.006, 16.06], [2.446, 8.14, 18.994], [6.215, 9.117, 23.685], [3.951, 1.671, 19.446], [9.701, 0.285, 20.065], [2.717, 9.12, 23.687], [5.463, 0.252, 19.23], [6.393, 9.194, 16.049], [10.144, 6.917, 14.354], [3.913, 1.515, 17.435], [4.462, 6.714, 21.683], [6.055, 8.116, 19.8], [0.972, 8.258, 14.83], [4.46, 2.716, 23.259], [9.713, 6.678, 23.644], [0.964, 9.439, 21.874], [2.714, 3.865, 23.696], [6.578, 5.806, 17.265], [6.211, 1.423, 23.63], [4.609, 3.669, 18.979], [2.714, 0.054, 22.153], [0.956, 1.468, 21.674], [6.216, 0.054, 22.157], [4.46, 1.464, 21.673], [8.928, 6.116, 15.768], [9.715, 0.058, 22.16], [9.715, 9.122, 23.692], [9.612, 8.006, 19.769], [4.465, 9.437, 21.868], [7.964, 1.467, 21.678], [4.465, 7.97, 23.263], [9.222, 9.65, 18.517], [5.769, 0.27, 17.064], [0.961, 2.716, 23.264], [3.15, 1.877, 15.606], [6.208, 3.865, 23.687], [0.854, 6.887, 19.558], [7.615, 7.02, 19.586], [6.462, 4.131, 18.242], [7.966, 7.97, 23.264], [9.015, 2.93, 15.655], [6.212, 5.305, 22.163], [2.712, 5.306, 22.169], [2.623, 5.233, 15.631], [7.839, 0.33, 17.577], [0.964, 7.972, 23.269], [9.712, 1.426, 23.634], [3.578, 6.795, 12.747], [2.462, 5.536, 20.029], [0.827, 5.321, 14.882], [9.714, 5.308, 22.17], [7.967, 6.716, 21.682], [2.166, 8.518, 16.921], [10.032, 5.302, 19.734], [4.123, 9.242, 17.488], [7.964, 4.19, 21.877], [7.968, 9.439, 21.871], [0.278, 9.465, 17.326], [2.714, 6.677, 23.64], [4.598, 9.228, 13.575], [2.71, 1.423, 23.625], [0.963, 4.192, 21.882], [6.217, 6.675, 23.634], [7.23, 7.385, 16.05], [6.657, 5.267, 19.947], [4.459, 4.188, 21.872], [7.962, 2.719, 23.264], [9.711, 3.867, 23.696], [4.267, 8.995, 19.459], [0.936, 6.825, 17.475], [0.96, 6.719, 21.686], [1.151, 2.557, 15.511], [2.245, 4.509, 17.382], [10.389, 2.495, 19.785], [2.932, 4.273, 18.967], [5.513, 5.252, 12.255], [0.475, 0.515, 16.438], [3.335, 7.174, 15.617], [4.977, 0.886, 15.13], [10.052, 7.004, 12.294], [3.677, 3.728, 15.049], [8.32, 2.043, 17.158], [10.117, 1.515, 17.616], [7.074, 8.421, 12.835], [2.947, 0.034, 20.059], [8.431, 3.437, 18.343], [1.002, 9.912, 13.188], [2.207, 2.741, 19.48], [6.502, 2.362, 17.09], [4.317, 7.571, 14.175], [10.101, 4.8, 17.107]]}, "structure_after_r2SCAN": {"cell_angstrom": [10.5, 10.5, 29.0], "elements": "Si O O Si O O Si O O O O O O O O O O O Si Si O Si O O O O Si Si O O Si O O Si Si O Si O Si Si O O O O Si Si O O O O O O O Si Si O O O Si Si Si O O Si O O O Si O O O Si O O O O Hf O O O O Hf O O O O Hf O O O O O O Hf O Hf O O Hf O O O O Hf Hf Hf Hf Hf O Hf Hf Hf Hf O Hf Hf Hf O Hf O O O O Hf O Hf O O O O O O O O O O Hf O O Hf O Hf O O O O La Al O Al O O O O Al O La O O La O O Al La", "tags": "00100110100011011001000010011011101100100111100001101101110010010111010111121121111211222212122221221222112121112122112211122111221212221122211211111111111111111111", "positions_angstrom": [[9.808, 4.388, 6.099], [6.827, 3.411, 7.893], [7.761, 6.264, 11.357], [0.954, 9.727, 6.547], [6.502, 7.398, 5.551], [4.685, 6.75, 10.172], [2.962, 4.508, 9.301], [2.878, 5.903, 8.455], [8.73, 7.844, 9.805], [0.759, 0.532, 5.561], [5.803, 4.938, 6.103], [9.678, 7.114, 7.555], [3.232, 4.783, 10.892], [4.634, 9.829, 10.544], [9.866, 4.404, 7.714], [3.1, 8.452, 9.06], [8.197, 1.635, 11.701], [4.779, 7.23, 7.388], [6.358, 0.833, 6.535], [8.57, 0.198, 11.032], [8.28, 4.0, 5.705], [10.03, 7.358, 5.992], [0.396, 3.266, 5.607], [7.738, 0.859, 7.433], [6.526, 4.202, 10.211], [0.888, 8.255, 5.866], [6.811, 3.658, 6.297], [9.246, 6.746, 10.908], [2.017, 9.65, 11.154], [4.859, 0.7, 7.251], [10.409, 4.301, 9.256], [9.983, 0.686, 14.676], [5.464, 0.916, 12.373], [3.263, 0.778, 7.685], [5.807, 3.25, 9.148], [8.679, 8.36, 14.631], [3.914, 7.117, 8.731], [10.159, 9.804, 7.569], [5.687, 0.493, 10.798], [6.037, 6.415, 6.746], [4.265, 3.652, 8.712], [10.18, 2.76, 12.971], [5.776, 1.753, 9.796], [1.481, 3.861, 9.192], [4.204, 5.928, 11.534], [0.844, 1.93, 6.412], [7.196, 6.24, 7.905], [6.655, 10.052, 5.554], [10.175, 5.834, 5.425], [2.861, 1.135, 13.381], [10.137, 5.711, 10.028], [2.39, 1.992, 6.975], [9.308, 9.854, 12.151], [3.099, 9.753, 10.022], [7.415, 8.677, 5.948], [7.898, 8.227, 17.597], [9.665, 3.289, 10.333], [3.031, 0.724, 9.269], [9.21, 0.554, 8.081], [8.287, 7.394, 8.323], [4.317, 0.457, 13.478], [6.299, 2.237, 5.69], [8.869, 8.301, 5.304], [10.065, 2.322, 14.54], [10.222, 1.77, 7.611], [7.974, 4.022, 12.412], [7.062, 10.093, 10.802], [6.91, 4.929, 11.589], [7.6, 8.695, 7.59], [9.3, 0.456, 9.658], [2.43, 9.941, 7.215], [9.054, 2.987, 11.811], [6.07, 7.361, 14.212], [2.036, 0.07, 15.742], [2.354, 8.236, 18.713], [6.047, 9.263, 23.401], [3.773, 1.823, 19.211], [9.543, 0.418, 19.812], [2.549, 9.266, 23.403], [5.309, 0.417, 19.024], [6.442, 9.448, 15.761], [10.105, 6.981, 14.228], [3.784, 1.65, 17.19], [4.294, 6.86, 21.399], [5.91, 8.215, 19.542], [1.077, 8.199, 14.676], [4.292, 2.863, 22.975], [9.545, 6.824, 23.36], [0.796, 9.585, 21.59], [2.546, 4.011, 23.412], [6.614, 5.951, 17.198], [6.043, 1.57, 23.346], [4.49, 3.793, 18.729], [2.546, 0.2, 21.869], [0.788, 1.615, 21.39], [6.048, 0.201, 21.873], [4.292, 1.61, 21.389], [8.819, 6.064, 15.536], [9.547, 0.204, 21.876], [9.547, 9.268, 23.408], [9.466, 8.117, 19.474], [4.297, 9.583, 21.584], [7.796, 1.614, 21.394], [4.297, 8.117, 22.979], [9.137, 9.788, 18.262], [5.639, 0.462, 16.884], [0.793, 2.862, 22.98], [3.023, 2.034, 15.387], [6.04, 4.011, 23.402], [0.716, 7.009, 19.263], [7.464, 7.124, 19.286], [6.38, 4.228, 18.076], [7.798, 8.117, 22.98], [8.858, 2.94, 15.409], [6.044, 5.451, 21.879], [2.544, 5.452, 21.885], [2.632, 5.365, 15.159], [7.682, 0.475, 17.42], [0.796, 8.119, 22.985], [9.544, 1.572, 23.35], [3.515, 6.727, 12.769], [2.306, 5.645, 19.711], [0.759, 5.34, 14.631], [9.546, 5.454, 21.886], [7.799, 6.863, 21.398], [2.126, 8.58, 16.641], [9.902, 5.418, 19.407], [4.089, 9.381, 17.239], [7.796, 4.337, 21.593], [7.8, 9.586, 21.587], [0.236, 9.538, 17.12], [2.546, 6.824, 23.356], [4.295, 9.34, 13.489], [2.542, 1.569, 23.341], [0.795, 4.338, 21.598], [6.049, 6.821, 23.35], [7.273, 7.396, 15.88], [6.495, 5.374, 19.735], [4.291, 4.334, 21.588], [7.794, 2.865, 22.98], [9.543, 4.014, 23.412], [4.125, 9.132, 19.223], [0.819, 6.874, 17.201], [0.792, 6.865, 21.402], [0.985, 2.542, 15.348], [2.333, 4.641, 16.947], [10.231, 2.636, 19.553], [2.827, 4.427, 18.616], [5.504, 5.27, 12.272], [0.416, 0.58, 16.247], [3.436, 7.235, 15.49], [4.841, 1.008, 14.918], [10.051, 7.154, 12.232], [3.568, 3.775, 14.624], [8.192, 2.137, 16.947], [9.986, 1.558, 17.393], [7.135, 9.548, 13.545], [2.763, 0.175, 19.77], [8.332, 3.521, 18.108], [1.057, 9.924, 13.107], [2.035, 2.911, 19.096], [6.369, 2.49, 16.858], [4.358, 7.67, 14.015], [10.156, 4.793, 16.833]]}, "run_times": ["melt and quench of 2 cells with the learned potential PET-MAD, 64 runs (164 atoms): 2,289 to 4,539 s each on 4 vCPUs (AMD EPYC, Intel Xeon).", "r²SCAN relaxation, 128 runs (164 atoms): 127 to 995 s each on 16 vCPUs (AMD EPYC, Intel Xeon).", "HSE06 single point, 4 runs (164 atoms): 463 to 758 s each on 16 vCPUs (AMD EPYC)."]}